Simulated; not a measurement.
{"property": "migration barrier of a dopant or an impurity", "host": "AlAs", "host_structure": "zinc-blende", "guest": "Fe", "defect": "interstitial Fe", "charge": 1, "unpaired_electrons": 3, "choice_of_charge": "A rough first look in r²SCAN tried the charges +3, +2, +1 and 0. This one was taken as the lowest of those over part of the gap. It needn't be the stable one at a given Fermi level.", "definition": "The highest point of the lowest path that was found on which the guest can travel without end in at least one direction, counted from the defect's lowest form (a form is a relaxed local minimum), at a fixed charge and spin. As for diffusion in equilibrium, the path needn't pass through that form, though a guest that starts there has to get out of it first. The guest may take a host atom's site while that atom stays beside it (within 3.3 Å for the lowest form, unless the path has a lower one, and about 4.7 Å on the way, or 0.3 Å more in the larger cell). It leaves out the energy to form the defect, and any trapping at others.", "method": "Plane-wave PAW DFT in our DFT code, on the host's r²SCAN lattice, with the supercell fixed and all atoms free. Forms were relaxed from many starts and joined by climbing-image elastic bands, in r²SCAN at 420 eV, in 64 sites with 2×2×2 k-points. The search then went on from its low forms and hops in 216 sites with one mean-value k-point. In all it took 77 relaxations and 23 bands in r²SCAN. r²SCAN's barrier is from single points on the deciding structures, at 520 eV with 2×2×2 k-points. HSE06's adds to each of those the change from r²SCAN to HSE06 in the 64-site cell, where both relaxed the forms and the bands. HSE06 had no search of its own. The number of unpaired electrons was held, and a path on which it changes could be lower. A charged cell has a uniform background, and no correction, which would nearly cancel in a barrier. There is no zero-point, thermal, spin–orbit or added dispersion term.", "known_errors": "Against measured barriers of interstitials, r²SCAN missed 13 in covalent semiconductors, mostly silicon, by 0.11 eV on average (at worst 0.75 too low); 5 of H, Li and He in TiO₂, SnO₂ and In₂O₃ by 0.42 eV on average (at worst 1.15 too low); and 10 loosely measured ones, most in nitrides, by 0.43 eV on average (at worst 1.15 too low). HSE06 did about as well. None was of a halogen or in HfO₂, ZrO₂ or Al₂O₃, and a measured barrier can include trapping or be along a harder direction. The search can miss a lower form or path. A second one, with other random starts and twice the effort, moved 3 of 97 barriers by over 0.1 eV. VASP, on the same structures, came within 0.02 eV of 18 r²SCAN barriers of closed-shell defects in hosts with a gap, on average, and 0.11 at worst.", "migration_barrier_eV": {"r2SCAN": 0.59, "HSE06": 0.63}, "r2SCAN_barrier_is_for_travel": "in all three dimensions", "directions": {"about": "These are r²SCAN's as relaxed, and those by extent count from form A. Directions and planes are in the conventional cell, and stand for their equivalents, which together may span more dimensions than one path does. All but the lowest had a lighter search, and so are upper bounds.", "r2SCAN_barriers_by_extent_of_travel_eV": {"in all three dimensions": 0.58}}, "path": {"about": "Structures and energies here are r²SCAN's as relaxed, before the final single points, and energies count from form A. A letter stands for all of a form's copies by symmetry, and a hop may be taken either way. Up to five of the lowest forms are listed, with those on the path. Other atoms than those named may lie well off their sites.", "forms": {"A": {"r2SCAN_energy_eV": 0.0, "is": "Fe between the sites. Nearest to the guest are 4 Al at 2.57 to 2.58 Å and 6 As at 2.71 to 2.90 Å."}, "B": {"r2SCAN_energy_eV": 0.1, "is": "Fe between the sites. Nearest to the guest are 4 As at 2.51 to 2.54 Å and 6 Al at 2.84 to 2.92 Å."}}, "hops": [{"hop": 1, "between": ["B", "A"], "largest_moves": "Fe by 2.4 Å", "r2SCAN_energies_along_it_eV": [0.1, 0.12, 0.14, 0.24, 0.58, 0.17, 0.0], "is_the_highest": true, "its_moments_or_occupations_change_on_the_way": true}], "a_sequence_of_hops_that_repeats": [1, 1], "at_the_highest_saddle": "Nearest to the guest are 3 As at 2.43 to 2.52 Å and 3 Al at 2.47 to 2.56 Å."}, "other_spins_with_energies_over_this_lowest_form": [{"unpaired_electrons": 1, "lowest_form_eV": {"r2SCAN_in_the_smaller_cell": 0.66}, "top_of_its_path_eV": {"r2SCAN_in_the_smaller_cell": 1.42}}], "r2SCAN_as_relaxed_by_sites_in_the_supercell_eV": {"64": 0.6, "216": 0.58, "64, for the larger cell's form and saddle": 0.6}, "structures": {"about": "The cells are the host's r²SCAN ones. The atoms are those within 4.5 Å of the guest, in Å from it, as r²SCAN relaxed them. The saddle needn't lie beside the lowest form.", "space_group": "F-43m (216)", "conventional_cell_ang": [[5.678, 0.0, 0.0], [0.0, 5.678, 0.0], [0.0, 0.0, 5.678]], "supercell_ang": [[0.0, 0.0, 17.034], [17.034, 0.0, 0.0], [0.0, 17.034, 0.0]], "lowest_form": ["Fe 0.00 0.00 0.00", "Al 1.46 1.53 -1.46", "Al -1.46 1.53 1.46", "Al 1.53 -1.41 1.53", "Al -1.53 -1.41 -1.53", "As 0.00 -2.71 0.00", "As 2.83 0.05 0.01", "As -0.01 0.05 -2.83", "As -2.83 0.05 -0.01", "As 0.01 0.05 2.83", "As 0.00 2.90 0.00"], "highest_saddle": ["Fe 0.00 0.00 0.00", "As -2.31 -0.49 0.56", "Al -0.88 -2.07 -1.02", "Al 2.09 0.94 -0.96", "As 0.53 2.37 0.56", "As 0.55 -0.50 -2.40", "Al -0.93 1.03 2.15", "Al 1.95 -1.89 1.95", "As 0.55 -3.34 0.52", "As 3.41 -0.50 0.53", "As 0.54 -0.48 3.42", "Al -3.72 0.95 -0.90", "Al -0.89 3.78 -0.90", "Al -0.89 0.95 -3.77", "As -2.29 2.35 -2.32"]}, "warnings_in_any_run_including_those_set_aside": {"cutoff_below_recommended": "The cutoff of 420 eV is below the recommended 500 eV.", "changed_orbitals": "An atom's p, d or f electrons moved to other orbitals or atoms between two SCF runs.", "neb_electronic_states": "The barrier may be based on energies from two different electronic states.", "neb_end_point": "The last end point is at least 0.110 eV higher than another geometry on the same side of the energy maximum, so the barrier from this end point is underestimated.", "unstable_start": "The SCF energy dropped by 0.368 eV from the starting state, which is more than expected.", "changed_spin": "The magnetic moment of an atom or the cell changed by 0.9 Bohr magnetons between two SCF runs."}, "run_times": ["a first look at one charge, with several r²SCAN relaxations side by side, in our DFT code (65 atoms): 2,730 s on 16 vCPUs (AMD EPYC).", "a stretch of the search, which is many r²SCAN relaxations and elastic bands, in our DFT code, 7 runs (65 atoms): 3,851 to 9,556 s each on 16 vCPUs (AMD EPYC, Intel Xeon).", "r²SCAN single point, in our DFT code, 6 runs (65 atoms): 90 to 149 s each on 16 vCPUs (AMD EPYC, Intel Xeon).", "a stretch of the search, which is many r²SCAN relaxations and elastic bands, in our DFT code, 4 runs (217 atoms): 7,126 to 11,160 s each on 32 vCPUs (AMD EPYC).", "r²SCAN single point, at the higher cutoff and on the finer mesh, in our DFT code, 3 runs (217 atoms): 1,095 to 1,420 s each on 16 vCPUs (AMD EPYC).", "relaxations in r²SCAN and then in HSE06, in our DFT code, 2 runs (65 atoms): 1,064 to 1,146 s each on 16 vCPUs (AMD EPYC).", "relaxations in r²SCAN and then in HSE06, in our DFT code (65 atoms): 719 s on 32 vCPUs (AMD EPYC).", "elastic bands in r²SCAN and then in HSE06, with their ends' relaxations, in our DFT code, 2 runs (65 atoms): 2,205 to 3,187 s each on 32 vCPUs (AMD EPYC).", "HSE06 single point, in our DFT code (65 atoms): 717 s on 16 vCPUs (AMD EPYC)."]}